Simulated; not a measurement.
{"formula": "LiAgH2F8", "space_group": "P-1", "property": "refractive index and optical absorption", "method": {"name": "r²SCAN+rVV10 by independent particles, moved to HSE06's gap, without excitons, local fields, phonons or spin–orbit coupling", "program": "dft", "known_error": "In our tests on 54 crystals with direct gaps over 1.2 eV, it missed the refractive index measured below the gap by 3% on average, while Abbe numbers were about a quarter too high, and absorption near the edge was often only half the measured."}, "notes": ["Local fields would lower the index and the absorption most for light polarised perpendicular to its chains.", "If this gap lies between the filled and the empty d levels of Ag, excitations within that shell can absorb light far below it.", "The onsets share the error of HSE06's gap. In our one test on a compound with trivalent Cu, Ag or Au, the mixed-valent AgO, HSE06's gap was a few tenths of an eV narrower than the measured one, though it often overstates other metals' gaps between d levels.", "Coordinates of k are in the reciprocal axes of the conventional cell.", "The remaining notes are on the crystal's structure and ground state.", "In our tests on oxides and fluorides of Cu or Ag that is beyond divalent, the gap in r²SCAN+rVV10 was typically 45 to 65% narrower than HSE06's, which may itself be too wide."], "values": {"refractive_index_at_long_wavelengths": 1.81, "electronic_permittivity": 3.28, "refractive_index_at_589_nm": 1.9, "refractive_index_at_589_nm_by_polarisation": {"at 33° from a": 1.85, "at 31° from b": 1.89, "nearly perpendicular to the ab plane": 1.95}, "birefringence_at_long_wavelengths": 0.098, "birefringence_at_589_nm": 0.108, "abbe_number": 12, "onset_of_direct_absorption_at_1_per_μm_eV": 3.63, "onset_above_band_gap_eV": 0.15, "onset_of_direct_absorption_at_10_per_μm_eV": 3.9, "direct_absorption_at_589_nm_per_μm": 0, "efficiency_of_an_ideal_solar_cell_0.5_μm_thick_by_direct_absorption_percent": 0.8}, "structure": {"cell": {"a": 4.617, "b": 4.738, "c": 6.014, "alpha": 88.25, "beta": 88.53, "gamma": 88.62}, "sites": [["Li", "1a", 0, 0, 0], ["Ag", "1b", 0, 0, 0.5], ["H", "2i", 0.3154, 0.3605, 0.8125], ["F", "2i", 0.2, 0.8082, 0.7332], ["F", "2i", 0.2249, 0.8411, 0.2653], ["F", "2i", 0.2594, 0.3015, 0.5173], ["F", "2i", 0.277, 0.3061, 0.9621]], "relaxed_in": "r²SCAN+rVV10", "starting_structure": "a calculated one from the Alexandria database"}, "ground_state": {"method": "r²SCAN+rVV10", "program": "dft", "energy_above_hull_meV_per_atom": 28, "magnetic_order": "none"}, "notes_on_the_results": {"notes": ["Every transition is moved up by 1.60 eV, which makes the least direct gap 3.48 eV, as in HSE06. That is also its band gap, to within 0.02 eV.", "The transition across r²SCAN+rVV10's least direct gap, at the zone-boundary point k = (0.5, 0.5, 0), is forbidden or nearly so: its Kane energy 2|p|²/m is under 0.01 eV. The first transition at that point whose mean Kane energy is 1 eV or more lies 2.25 eV higher.", "The polarisations' onsets lie close together: their spread, from where one reaches 1 per μm to where all do, is 0.06 eV.", "Up to 10 eV, the mean ε₂, smoothed by 0.1 eV, has peaks of 4.2 at 4.8 eV and 12 at 6.3 eV.", "In hindsight, the test on AgO probably shows no error of HSE06's."]}, "run_times": {"this_property": ["HSE06 single point with band energies (12 atoms, 72 k-points, bands at 6 k-points): 19 s on 16 vCPUs (Intel Xeon).", "r²SCAN+rVV10 single point with independent-particle optics (12 atoms, 120 k-points, 60-point k-mesh for the optics, 72 bands, k·p interpolation between the k-points): 52 s on 4 vCPUs (Intel Xeon).", "r²SCAN+rVV10 single point with independent-particle optics (12 atoms, 120 k-points, 1 k-point for the optics, 17 empty bands): 33 s on 4 vCPUs (Intel Xeon).", "Together these used 11 vCPU-minutes."]}}